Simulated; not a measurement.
{"formula": "Zr6Ru5Cu", "space_group": "Immm", "property": "electric field gradients and quadrupole couplings", "method": {"name": "r²SCAN", "program": "dft", "known_error": "In our tests on 74 crystals, 83 quadrupole couplings of various elements lay typically 10% from the measured ones, and within 25% four times in five, though small ones can be far off."}, "notes": ["The gradients are for atoms at rest. Vzz is the tensor's principal value of largest size. A coupling is the size of eQVzz/h, for the isotope's tabulated quadrupole moment Q (Stone, IAEA, INDC(NDS)-0833, 2021). A site's number counts its element's sites in the structure's order."], "caution": "Some of these results are doubtful; see the notes after them.", "values": {"sites": {"Zr1": {"Vzz_1e21_V_per_m2": 3.23, "asymmetry": 0.78, "isotope": "91Zr", "quadrupole_coupling_size_MHz": 13.7, "highest_NQR_line_MHz": 3.77}, "Zr2": {"Vzz_1e21_V_per_m2": 2.21, "asymmetry": 0.71, "isotope": "91Zr", "quadrupole_coupling_size_MHz": 9.39, "highest_NQR_line_MHz": 2.61}, "Ru1": {"Vzz_1e21_V_per_m2": 1.06, "asymmetry": 0.23, "isotope": "101Ru", "quadrupole_coupling_size_MHz": 11.8, "highest_NQR_line_MHz": 3.5}, "Ru2": {"Vzz_1e21_V_per_m2": -0.19, "asymmetry": 0.49, "isotope": "101Ru", "quadrupole_coupling_size_MHz": 2.09, "highest_NQR_line_MHz": 0.602}, "Ru3": {"Vzz_1e21_V_per_m2": 0.82, "asymmetry": 0.9, "isotope": "101Ru", "quadrupole_coupling_size_MHz": 9.08, "highest_NQR_line_MHz": 2.44}, "Cu": {"Vzz_1e21_V_per_m2": 0.94, "asymmetry": 0.06, "Vzz_axis": "along b", "isotope": "63Cu", "quadrupole_coupling_size_MHz": 5.0, "highest_NQR_line_MHz": 2.5}}}, "structure": {"cell": {"a": 4.616, "b": 6.497, "c": 13.871}, "sites": [["Zr", "4g", 0, 0.2495, 0], ["Zr", "8l", 0, 0.2496, 0.333], ["Ru", "2b", 0, 0.5, 0.5], ["Ru", "4i", 0, 0, 0.1666], ["Ru", "4j", 0.5, 0, 0.3332], ["Cu", "2c", 0.5, 0.5, 0]], "relaxed_in": "r²SCAN", "starting_structure": "a calculated one from the Alexandria database"}, "ground_state": {"method": "r²SCAN", "program": "dft", "energy_above_hull_meV_per_atom": 22, "magnetic_order": "none"}, "notes_on_the_results": {"notes": ["At Cu, a coarser mesh of k-points changes the gradient by 8%.", "By Löwdin's projections, Cu's d orbitals hold 9.68 electrons, and dxy + dx²−y² − (dxz + dyz)/2 − dz² is +0.01, with z along the axis of Vzz. These counts move charge from anions to cations, so they compare only between sites with like neighbours, and to about 0.03 electron. A positive imbalance makes Vzz more positive, but uneven p orbitals, which aren't counted, often outweigh it.", "At Zr1, Zr2, Ru1, Ru2 and Ru3, a coarser mesh of k-points may change the gradient by up to a quarter, or by 0.04 × 10²¹ V/m² where it is small.", "Where the asymmetry is near 1, Vzz's sign and axis say little."]}, "run_times": {"this_property": ["r²SCAN single point with electric field gradients, 2 runs (12 atoms): 11 s (480 k-points) and 22 s (960 k-points) on 16 vCPUs (AMD EPYC).", "r²SCAN single point (12 atoms, 480 k-points): 21 s on 16 vCPUs (AMD EPYC).", "Together these used 14 vCPU-minutes."]}}